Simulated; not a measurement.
{"formula": "LiIO3", "space_group": "P6_3", "property": "dielectric response", "method": {"name": "r²SCAN perturbation theory, at 0 K", "program": "dft", "known_error": "In our tests against measurements, in r²SCAN, electronic permittivities of main-group and closed-shell compounds were typically 4% too high (65 crystals), and static ones under 20 were 4% off (85, mostly measured at room temperature)."}, "notes": ["The indices and the reflectance, at normal incidence, hold well below the gap and above the vibrations, and the polarisability is by Clausius and Mossotti's relation. A single permittivity is a mean over directions, and the single index and the reflectance follow from the mean electronic permittivity. The principal indices are listed lowest first, and the birefringence is their spread.", "Tensors have x along a and y in the plane of a and b, and a Born tensor is that of the atom at its site's listed position, with a row for each direction of the field.", "The listed frequencies are harmonic, at Γ and transverse, with each degenerate set given once. Stability away from Γ wasn't calculated.", "The static permittivity is for a cell that keeps its shape, so it leaves out any part from a piezoelectric strain.", "The values leave out spin–orbit coupling.", "The remaining notes are on the crystal's structure and ground state.", "The gap in r²SCAN is typically 20 to 30% too narrow, by our tests."], "structure": {"cell": {"a": 5.477, "c": 5.142}, "sites": [["Li", "2a", 0, 0, 0], ["I", "2b", "1/3", "2/3", 0.0716], ["O", "6c", 0.0956, 0.7551, 0.2376]], "relaxed_in": "r²SCAN", "starting_structure": "a measured one from the Crystallography Open Database"}, "values": {"static_permittivity": 7.58, "electronic_permittivity": 3.44, "ionic_permittivity": 4.14, "refractive_index": 1.85, "principal_refractive_indices": [1.766, 1.896, 1.896], "birefringence": 0.13, "reflectance_below_the_gap": 0.09, "electronic_polarisability_Å3_per_formula_unit": 7.15, "static_permittivity_tensor": [[8.25, 0, 0], [0, 8.25, 0], [0, 0, 6.24]], "electronic_permittivity_tensor": [[3.6, 0, 0], [0, 3.6, 0], [0, 0, 3.12]], "born_charges_e": [{"site": "Li", "mean": 1.32, "tensor": [[1.44, -0.18, 0], [0.18, 1.44, 0], [0, 0, 1.08]]}, {"site": "I", "mean": 3.44, "tensor": [[3.69, -0.03, 0], [0.03, 3.69, 0], [0, 0, 2.94]]}, {"site": "O", "mean": -1.59, "tensor": [[-2.16, 0.24, 0.94], [0.11, -1.26, 0], [0.34, 0.16, -1.34]]}], "infrared_active_frequencies_cm-1": [149, 175, 227, 327, 344, 360, 756, 790], "permittivity_that_each_adds": [0.07, 0.31, 0.17, 1.28, 1.06, 0.73, 0.45, 0.07], "other_optical_frequencies_cm-1": [96, 145, 190, 212, 287, 344, 390, 500, 753, 815], "highest_polar_longitudinal_frequency_cm-1": 840}, "measured": ["The measured static permittivity is 6.4, along c, by dielectric measurement at gigahertz frequencies (quoted by Van Troeye et al., Optical Materials, 2014).", "The measured static permittivity is 8.2, in the basal plane, by dielectric measurement at gigahertz frequencies (quoted by Van Troeye et al., Optical Materials, 2014).", "The measured refractive index is 1.719, for light of 1,060 nm polarised along c (quoted by Nie, arXiv:0704.2323, 2007).", "The measured refractive index is 1.86, for light of 1,060 nm polarised in the basal plane (quoted by Nie, arXiv:0704.2323, 2007).", "A static permittivity can change greatly with temperature where a phonon is soft.", "An index that is measured with visible or near-infrared light lies above its long-wavelength limit, and the more so the nearer the light is to the gap.", "Measured: electronic permittivity 3.61 (in the basal plane, measured optical dielectric tensor).", "Measured: electronic permittivity 3.06 (along c, measured optical dielectric tensor).", "Measured: highest zone-centre phonon 848 cm⁻¹ (single crystal, E1 polar mode, Raman).", "Measured: refractive index 1.86 (single crystal).", "Measured: refractive index 1.883 (hexagonal, at 633 nm).", "Measured: size of the birefringence 0.1406 (α, single crystal, at 1060 nm).", "Measured: static permittivity 6.6 (for longitudinal-wave transducer element)."], "ground_state": {"method": "r²SCAN", "program": "dft", "energy_above_hull_meV_per_atom": 0, "magnetic_order": "none"}, "notes_on_the_results": {"notes": ["Of the 4.14 that the ions add to the mean permittivity, 1.28 comes from the vibration at 327 cm⁻¹ (kinetic energy 86% O), 1.06 from that at 344 cm⁻¹ (87% Li) and 0.73 from that at 360 cm⁻¹ (74% O, 14% Li and 13% I). The lowest vibration that adds 0.1 or more is at 175 cm⁻¹ (92% O), and adds 0.31. The polar vibrations' mean frequency, weighted by what each adds and taken over inverse squares, is 316 cm⁻¹. That leaves out those under 175 cm⁻¹, which together add only 0.07.", "The lowest optical vibration's kinetic energy is 69% I and 27% O, and the highest one's 93% O."]}, "run_times": {"this_property": ["r²SCAN DFPT Γ-point phonons, permittivity and Born charges with their ground state (10 atoms, 5×5×5 k-mesh, further k-points of its own for the field's response): 15 s on 16 vCPUs (AMD EPYC)."]}}